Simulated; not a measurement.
{"formula": "Ga4SbAs3", "space_group": "P-43m", "property": "phonon-limited carrier mobility", "of": {"carriers": "electrons"}, "method": {"name": "An attempt at the Boltzmann equation with all phonons and electron–phonon matrix elements in PBEsol at the structure given", "program": "ABINIT 10.8.3"}, "notes": ["The remaining notes are on the crystal's structure and ground state.", "The ground state's two gaps alone don't show whether spin–orbit coupling has inverted the bands.", "With spin–orbit coupling a gap in r²SCAN+rVV10 is usually too narrow, unless the bands are inverted, so it needn't be nearer the real one than the gap without."], "caution": "Some of these results are doubtful; see the notes after them.", "structure": {"cell": {"a": 5.764}, "sites": [["Ga", "4e", 0.2584, 0.2584, 0.2584], ["Sb", "1a", 0, 0, 0], ["As", "3c", 0, 0.5, 0.5]], "relaxed_in": "r²SCAN+rVV10", "starting_structure": "an ordered model of a disordered alloy, made by putting other elements into a structure from the Materials Project or the Crystallography Open Database and relaxing it with the learned potential PET-OMat"}, "values": {"drift_mobility_300K_cm2_per_V_s": null}, "ground_state": {"method": "r²SCAN+rVV10", "program": "our DFT code", "energy_above_hull_meV_per_atom": 29, "magnetic_order": "none"}, "notes_on_the_results": {"notes": ["No value is given, since we calculate the scattering in PBEsol, in which this crystal's valence and conduction bands overlap or lie under 0.1 eV apart, or else meet once spin–orbit coupling is added.", "The remaining notes are on the crystal's structure and ground state.", "In r²SCAN+rVV10, a gap as narrow as this crystal's is often half the real one, or less."], "on_the_method": {"known_error": "It leaves out defects, dopants, polarons and two-phonon scattering, and our tests, in which ten mobilities came out 0.7 to 3.2 times those measured, had no run that failed a check, as this one did."}}, "run_times": {"this_property": ["ABINIT, PBEsol search for band valleys with its ground state (8 atoms): 3.3 min on 32 vCPUs (Intel Xeon)."]}}